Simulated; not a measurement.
{"formula": "Rb3La2CeO6", "space_group": "C2/m", "property": "refractive index and optical absorption", "method": {"name": "r²SCAN+U by independent particles, moved to HSE06's gap, without excitons, local fields, phonons or spin–orbit coupling", "program": "dft", "known_error": "We have no test on magnets, and in our tests on 54 other crystals with direct gaps over 1.2 eV, it missed the refractive index measured below the gap by 3% on average."}, "notes": ["Spin–orbit coupling, which is left out, splits a partly filled f shell, and may change the gap and this spectrum markedly.", "The onsets share the error of HSE06's gap. We have no test on such magnets, and in our tests on 44 magnetic insulators of 3d metals HSE06 missed the measured gap by 0.7 eV on average.", "Coordinates of k are in the reciprocal axes of the conventional cell.", "The remaining notes are on the crystal's structure and ground state.", "In our tests on UO₂, CeO₂ and CeF₃, the gap in r²SCAN+U was about 1 to 3 eV too narrow (against the measured gaps in Chen and Kaltsoyannis, J. Phys. Chem. C 126, 11426, 2022; Lukens et al., Chemical Science, 2023; and Itoh et al., Journal of Luminescence, 2009).", "r²SCAN+U can choose the wrong magnetic order, or give one to a crystal that really has none."], "caution": "The crystal's structure or ground state is in some doubt; see the notes after the results.", "structure": {"cell": {"a": 6.442, "b": 11.158, "c": 6.877, "beta": 108.19}, "sites": [["Rb", "2a", 0, 0, 0], ["Rb", "4g", 0, 0.3341, 0], ["La", "4h", 0, 0.1667, 0.5], ["Ce", "2d", 0, 0.5, 0.5], ["O", "4i", 0.2307, 0, 0.682], ["O", "8j", 0.2256, 0.3351, 0.6821]], "relaxed_in": "r²SCAN+U (U = 1 eV on Ce)", "starting_structure": "a calculated one from the Alexandria database"}, "values": {"refractive_index_at_long_wavelengths": 1.84, "electronic_permittivity": 3.38, "refractive_index_at_589_nm": 1.88, "refractive_index_at_589_nm_by_polarisation": {"perpendicular to the ab plane": 1.83, "along a": 1.9, "along b": 1.9}, "birefringence_at_long_wavelengths": 0.076, "birefringence_at_589_nm": 0.078, "abbe_number": null, "onset_of_direct_absorption_at_1_per_μm_eV": 3.18, "onset_above_band_gap_eV": 0.75, "onset_of_direct_absorption_at_10_per_μm_eV": 5.94, "direct_absorption_at_589_nm_per_μm": 0, "efficiency_of_an_ideal_solar_cell_0.5_μm_thick_by_direct_absorption_percent": 6.7}, "ground_state": {"method": "r²SCAN+U", "program": "dft", "energy_above_hull_meV_per_atom": 0, "magnetic_order": "ferromagnetic", "kind_of_order_is_decided_in_this_method": false}, "notes_on_the_results": {"notes": ["Every transition is moved up by 1.41 eV, which makes the least direct gap 2.43 eV, as in HSE06. That is also its band gap.", "The transition across r²SCAN+U's least direct gap, at the zone-boundary point k = (0, 1, 0), is weak: its Kane energy 2|p|²/m is 0.02 eV, as a mean over polarisations. No transition at that point up to 3.0 eV higher has a mean Kane energy of 1 eV.", "Direct absorption that is under 1 per μm, but can still matter in a thick piece, begins at the least direct gap of 2.43 eV.", "Some polarisation reaches 1 per μm at 2.83 eV, and at 3.36 eV all of them do, a spread of 0.53 eV. The first polarisation lies nearly perpendicular to the ab plane and the last along b, 90° apart.", "Up to 9 eV, the mean ε₂, smoothed by 0.1 eV, has peaks of 0.23 at 3.5 eV and 4.2 at 8.0 eV.", "The mean index rises by 0.0372 from 656 to 486 nm, for an Abbe number of 23.6, which doesn't count, since the crystal absorbs at or near those wavelengths.", "Sunlight (AM1.5G) offers 7.1 mA/cm² above the band gap of 2.43 eV, of which a film 500 nm thick on a mirror, with no reflection at its front, absorbs 3.4. With only the radiative loss of a perfect absorber with that gap, a film's efficiency would be 6.7%. That is as uncertain as the absorption near the edge.", "The shift exceeds the gap that it corrects, so the strength of the absorption near the edge is uncertain. Where that absorption is strong, the index is uncertain too, even at long wavelengths. In a magnet one shift for all transitions is crude, and those within an ion's own shell, which colour many such crystals, are missing. r²SCAN+U misplaces the f levels of La and Ce, so the transitions from or to them are unreliable.", "The remaining notes are on the crystal's structure and ground state.", "The magnetic order is undecided, since the lowest states are too close to rank with confidence."]}, "run_times": {"this_property": ["HSE06 single point with band energies (12 atoms, 36 k-points, bands at 3 k-points, spin-polarised): 91 s on 16 vCPUs (AMD EPYC).", "r²SCAN+U single point with independent-particle optics, 2 runs (12 atoms, 192 k-points, spin-polarised): 33 s (1 k-point for the optics, 54 empty bands) and 24 min (82 empty bands, k·p interpolation between the k-points) on 16 vCPUs.", "Together these used 7.0 vCPU-hours."]}}